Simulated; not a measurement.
{"formula": "SnGeTe2", "space_group": "R3m", "property": "piezoelectric response", "method": {"name": "r²SCAN+rVV10, from the Berry phases and stresses of strained cells, the Born charges and the vibrations at Γ, at 0 K, with the response to a field in r²SCAN", "program": "dft", "known_error": "In our tests of r²SCAN on three crystals like wurtzite, d₃₃ was 2 to 20% from the measured one, and a soft crystal's coefficients, or those whose electrons' and atoms' parts largely cancel, can be much further off."}, "notes": ["The coefficients are the independent ones of one domain, in Voigt's notation, with x along a and y in the plane of a and b. e is for a held strain, and d for a free crystal.", "The remaining notes are on the crystal's structure and ground state.", "With spin–orbit coupling a gap in r²SCAN+rVV10 is usually too narrow, so it needn't be nearer the real one than the gap without."], "caution": "Some of these results are doubtful; see the notes after them.", "structure": {"cell": {"a": 4.184, "c": 24.708}, "sites": [["Sn", "3a", 0, 0, 0], ["Ge", "3a", 0, 0, 0.1752], ["Te", "3a", 0, 0, 0.5974], ["Te", "3a", 0, 0, 0.7841]], "relaxed_in": "r²SCAN+rVV10", "starting_structure": "a calculated one from the Alexandria database"}, "values": {"largest_longitudinal_e_C_per_m2": 1.46, "largest_longitudinal_d_pC_per_N": 63.9, "largest_shear_d_pC_per_N": 70.5, "size_of_hydrostatic_d_pC_per_N": 39.1, "largest_longitudinal_g_mV_m_per_N": 213, "largest_thickness_coupling_k2_percent": 26.7, "largest_shear_thickness_coupling_k2_percent": 22.5, "largest_clamped_film_e31f_C_per_m2": 1.19, "largest_harvesting_figure_GPa": 5.1, "e_C_per_m2": {"e15": -0.46, "e22": 0.67, "e31": 0.11, "e33": -1.46}, "d_pC_per_N": {"d15": -46.4, "d22": 20.9, "d31": 12.4, "d33": -63.9}, "elastic_constants_GPa": {"C11": 64.3, "C12": 23.3, "C13": 15.3, "C33": 28.8, "C44": 13.5, "C14": -4.1}}, "ground_state": {"method": "r²SCAN+rVV10", "program": "dft", "energy_above_hull_meV_per_atom": 63, "magnetic_order": "none"}, "notes_on_the_results": {"notes": ["The longitudinal e is largest in size along c, at −1.46 C/m². Of that, −0.32 comes from the electrons with the atoms held, and −1.14 from the atoms' shifts, to which the vibration at 152 cm⁻¹ (49% Te and 44% Sn, by kinetic energy) gives −0.92.", "A plate's most nearly longitudinal thickness vibration has a coupling k² of up to 26.7%, with the plate's normal along c. Along it, the static permittivity with the cell held is 23.0, and the stiffness against stretching is 29 GPa. A shear thickness vibration's k² is up to 22.5%, with the normal along (x, y, z) = (0.00, 0.67, 0.74). Its motion is along (x, y, z) = (0.00, −0.54, 0.84), with an e of 0.92 C/m² in size and a stiffness at zero field of 12.6 GPa. The static permittivity along that normal is 26.0.", "In a film that its substrate holds in the plane, the transverse coefficient e₃₁,f, which is the charge on its faces for a stretch in the plane, is up to 1.19 C/m² in size, with the film's normal along (x, y, z) = (0.00, −0.89, 0.45). With that normal, e₃₁,f is +1.19 C/m² for a stretch along (x, y, z) = (1.00, 0.00, 0.00), against −0.11 for one across that. Of the +1.19, +1.03 comes from the electrons with the atoms held, and +0.16 from the atoms' shifts, to which the vibration at 119 cm⁻¹ (47% Te and 45% Sn, by kinetic energy) gives +0.13. The harvesting figure e₃₁,f²/ε is up to 5.1 GPa, with the normal along (x, y, z) = (0.00, −0.87, 0.49), where the film's relative permittivity is 31.5.", "In size, the largest longitudinal d is 63.9 pC/N, along c. The largest voltage coefficient g of a plate with electrodes on its faces, which is d over the free crystal's permittivity, both along its normal, is 213 mV m/N, along c. The largest shear coefficient of any cut is 70.5 pC/N in size, with the field along (x, y, z) = (0.00, 0.79, 0.61), and the shear in a plane that contains the field. The hydrostatic coefficient, which is the polarisation that an equal pressure on all sides gives, is 39.1 pC/N in size. For a field along the polar axis, in whichever sense gives the larger result, the least of the three principal strain coefficients is −12.4 pC/N.", "Spin–orbit coupling closes the gap in r²SCAN+rVV10, so these values, which leave it out, may be far off.", "The remaining notes are on the crystal's structure and ground state.", "Another structure of this formula, one from Alexandria in space group R-3m, lies 27 meV per atom below the crystal.", "In r²SCAN+rVV10, a gap as narrow as this crystal's is often half the real one, or less."]}, "run_times": {"this_property": ["r²SCAN+rVV10 finite-difference Γ-point phonons with their ground state (4 atoms, 242 k-points): 21 s on 16 vCPUs (AMD EPYC).", "r²SCAN DFPT permittivity and Born charges with their ground state (4 atoms, 242 k-points, 1,024-point k-mesh for the density and further k-points of its own for the field's response): 1.8 min on 4 vCPUs (AMD EPYC).", "r²SCAN+rVV10 single point with Berry-phase polarisation, 5 runs (4 atoms, 8×8×8 k-mesh): 38 to 67 s each on 4 vCPUs (AMD EPYC), summing to 4.9 min.", "Together these used 32 vCPU-minutes."]}}